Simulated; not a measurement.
{"film": "amorphous InGaZnO₄ of low density (5.53 g/cm³)", "defect": "an oxygen vacancy", "method": "Plane-wave PAW DFT in VASP 6.6.1, with the potentials In_d, Ga_d_GW, Zn, O and H, at 450 eV, in a periodic amorphous cell of about 72 metal atoms, made self-consistent at the one k-point (¼, ¼, ¼). Each run begins with a rough one in PBEsol, which in a charged cell gives a BRMIX warning, as it starts from neutral atoms. Every run is a single point at a structure that r²SCAN relaxed in our DFT code, in a cell that a learned potential had quenched. A defect's structure is a minimum from a search about one site. It needn't be the lowest there, nor its charge the stable one. The cell has one defect for about 100 O, and a uniform background cancels any charge. Its O are matched to the perfect film's by the least movement, which also names any vacant site, and a distance from the defect is from the nearest of that site and its H. r²SCAN and LAK are meta-GGAs, and HSE06 is a screened hybrid. A quadrupole coupling, as NMR sees it, is C_Q = eQV_zz/h, where V_zz is the largest principal value in size of the electric field gradient at the nucleus, with the atoms at rest and no spin. η is that tensor's asymmetry, from 0 to 1, and near 1 the sign of C_Q means little. Q is 2.85783 for ²H, −25.58 for ¹⁷O, 772 for ¹¹⁵In, 107 for ⁷¹Ga and 122 for ⁶⁷Zn, in mb (Pyykkö, Mol. Phys. 116, 1328, 2018), the last good to 8%. The cores are frozen, so their polarisation is left out. The atoms described are any H, any hydroxyl's O, the nearest metal to any H on metal and, where electrons are trapped, the nearby metal or pair of metals whose spheres gain most s electrons in r²SCAN. Beside an H, those must also match the metals that hold the electrons in our DFT code. If that leaves no O or no metal, the most changed one is added, which is that within 4 Å whose 1s level the defect moves most, up or down. In, Ga and Zn count as bonded to O within 2.65, 2.35 and 2.5 Å, and to H within 2.45, 2.2 and 2.25, and H to O within 1.3. Sites with no such form, which can be most of them, give no value. Two sites that lead to one form count once, and a quantity is over those that have it in all its methods.", "film's_making": "The film is modelled by 8 cubic, periodic and stoichiometric cells of 168 atoms, with no surface and no hydrogen of their own. A learned potential cooled each from a melt, at 10 K/ps from 1,900 to 700 K, in a swollen box that it then released, which left it less dense, with wider voids. r²SCAN relaxed the cells to zero pressure, though a cube keeps a shear stress of about 1 GPa, and aged them: it put a vacancy (neutral, and +2) or a proton at each O, or a hydride beside each metal atom, relaxed, undid that and relaxed again, and kept any form that was over 0.04 eV lower with no O–O or metal–metal bond. A wider search can still find lower ones. A sputtered or ALD film isn't made so, and its structure may differ.", "known_errors": "Against PySCF's r²SCAN with all electrons in 11 small molecules, the gradients at In, Ga and Zn were on average 10 to 12% too small with the usual potentials, and 2 to 4% with semicore ones, which free the next s and p shells. With either they were about 4% too small at O, and 3% too large at H. In four cells of amorphous InGaZnO₄, semicore potentials raised In's by 10%, Ga's by 9% and Zn's by 4%. No value here is corrected for that. In five defects' cells with the usual potentials, a cutoff of 600 eV or four k-points moved an element's in r²SCAN by under 1% on average. No larger cell was tried, and no second code has repeated a film.", "lab_check": "Against seven measured couplings of Zn, Ga and O in crystalline oxides and hydroxides, r²SCAN's median miss was 20%, which misses our bar of 15%, LAK's 20% and HSE06's 18%. r²SCAN's were 20 to 26% too small at three Ga, 43% at the one Zn, and up to 17% too large at three O. With semicore potentials, which we tried afterwards, its median miss was 18%. We found none at In or H, or in a film.", "summary_of": "Quadrupole couplings", "density_g/cm³": 5.53, "cells": 8, "the size of ¹¹⁵In's C_Q at a metal with a share of the trapped electrons at charge 0, in MHz": {"values": 26, "how_many_of_those_are_of_a_form_that": {"leaves a lasting rearrangement of the film": 2, "is shallow in r²SCAN, and may ionise in a larger cell": 1}, "mean": {"r²SCAN": 266, "LAK": 272, "HSE06": 285}, "standard_deviation": {"r²SCAN": 85, "LAK": 85, "HSE06": 89}, "mean_by_the_atom's_neighbours,_or_for_a_hydroxyl's_H_by_its_O's": {"3 O (3 values)": {"r²SCAN": 294, "LAK": 301, "HSE06": 313}, "4 O (20 values)": {"r²SCAN": 268, "LAK": 274, "HSE06": 287}, "5 O (3 values)": {"r²SCAN": 226, "LAK": 230, "HSE06": 242}}}, "the size of ¹¹⁵In's C_Q at the most changed metal within 4 Å at charge +2, in MHz": {"values": 14, "how_many_of_those_are_of_a_form_that": {"lies over another that a wider search found at its site": 2, "leaves a lasting rearrangement of the film": 6}, "mean": {"r²SCAN": 301, "LAK": 296, "HSE06": 319}, "standard_deviation": {"r²SCAN": 82, "LAK": 80, "HSE06": 86}, "most": {"r²SCAN": 453, "LAK": 446, "HSE06": 474}, "mean_by_the_atom's_neighbours,_or_for_a_hydroxyl's_H_by_its_O's": {"4 O (7 values)": {"r²SCAN": 313, "LAK": 307, "HSE06": 332}, "5 O (6 values)": {"r²SCAN": 289, "LAK": 285, "HSE06": 305}}}, "the size of ¹⁷O's C_Q at the most changed O within 4 Å at charge +2, in MHz": {"values": 33, "how_many_of_those_are_of_a_form_that": {"lies over another that a wider search found at its site": 3, "leaves a lasting rearrangement of the film": 11}, "mean": {"r²SCAN": 4.18, "LAK": 3.9, "HSE06": 4.35}, "standard_deviation": {"r²SCAN": 1.52, "LAK": 1.42}, "least": {"HSE06": 1.76}, "most": {"r²SCAN": 6.96, "LAK": 6.59, "HSE06": 7.17}, "mean_by_the_atom's_neighbours,_or_for_a_hydroxyl's_H_by_its_O's": {"GaZn3 (3 values)": {"r²SCAN": 2.38, "LAK": 2.25, "HSE06": 2.47}, "In2Ga (5 values)": {"r²SCAN": 5.62, "LAK": 5.25, "HSE06": 5.84}, "In2GaZn (3 values)": {"r²SCAN": 3.87, "LAK": 3.64, "HSE06": 4.06}, "InGaZn (4 values)": {"r²SCAN": 4.75, "LAK": 4.41, "HSE06": 4.94}, "InGaZn2 (4 values)": {"r²SCAN": 3.2, "LAK": 3.06, "HSE06": 3.27}}}, "the size of ¹⁷O's C_Q at the most changed O within 4 Å at charge 0, in MHz": {"values": 32, "how_many_of_those_are_of_a_form_that": {"leaves a lasting rearrangement of the film": 2, "is shallow in r²SCAN, and may ionise in a larger cell": 2}, "mean": {"r²SCAN": 4.38, "LAK": 4.06, "HSE06": 4.59}, "standard_deviation": {"r²SCAN": 0.96, "LAK": 0.89, "HSE06": 1.0}, "least": {"r²SCAN": 2.08, "LAK": 1.91, "HSE06": 2.16}, "most": {"r²SCAN": 6.2, "LAK": 5.71, "HSE06": 6.45}, "mean_by_the_atom's_neighbours,_or_for_a_hydroxyl's_H_by_its_O's": {"Ga2Zn (5 values)": {"r²SCAN": 4.96, "LAK": 4.61, "HSE06": 5.18}, "In2Ga (5 values)": {"r²SCAN": 4.84, "LAK": 4.48, "HSE06": 5.06}, "InGa2 (4 values)": {"r²SCAN": 5.35, "LAK": 4.89, "HSE06": 5.61}, "InGaZn (7 values)": {"r²SCAN": 4.3, "LAK": 3.96, "HSE06": 4.5}}}, "the size of ⁶⁷Zn's C_Q at a metal with a share of the trapped electrons at charge 0, in MHz": {"values": 11, "how_many_of_those_are_of_a_form_that": {"is shallow in r²SCAN, and may ionise in a larger cell": 1}, "mean": {"r²SCAN": 30.7, "LAK": 31.4, "HSE06": 32.0}, "standard_deviation": {"r²SCAN": 14.4, "LAK": 14.5, "HSE06": 14.6}, "least": {"r²SCAN": 7.3, "LAK": 7.9, "HSE06": 8.1}, "most": {"r²SCAN": 47.6, "LAK": 48.0, "HSE06": 48.3}, "mean_by_the_atom's_neighbours,_or_for_a_hydroxyl's_H_by_its_O's": {"2 O (5 values)": {"r²SCAN": 41.7, "LAK": 42.4, "HSE06": 43.0}, "3 O (6 values)": {"r²SCAN": 21.6, "LAK": 22.2, "HSE06": 22.7}}}, "the size of ⁶⁷Zn's C_Q at the most changed metal within 4 Å at charge +2, in MHz": {"values": 9, "how_many_of_those_are_of_a_form_that": {"leaves a lasting rearrangement of the film": 3}, "mean": {"r²SCAN": 41.4, "LAK": 41.8, "HSE06": 42.4}, "standard_deviation": {"r²SCAN": 11.3, "LAK": 11.4, "HSE06": 11.7}, "least": {"r²SCAN": 23.4, "LAK": 23.6, "HSE06": 24.7}, "most": {"r²SCAN": 53.8, "LAK": 54.9, "HSE06": 54.6}, "mean_by_the_atom's_neighbours,_or_for_a_hydroxyl's_H_by_its_O's": {"3 O (6 values)": {"r²SCAN": 48.4, "LAK": 48.9, "HSE06": 49.7}, "4 O (3 values)": {"r²SCAN": 27.2, "LAK": 27.6, "HSE06": 27.9}}}, "the size of ⁷¹Ga's C_Q at a metal with a share of the trapped electrons at charge 0, in MHz": {"values": 22, "how_many_of_those_are_of_a_form_that": {"leaves a lasting rearrangement of the film": 2, "is shallow in r²SCAN, and may ionise in a larger cell": 1}, "mean": {"r²SCAN": 16.5, "LAK": 17.2, "HSE06": 17.3}, "standard_deviation": {"r²SCAN": 6.0, "LAK": 6.1, "HSE06": 6.3}, "least": {"r²SCAN": 3.6, "LAK": 4.1, "HSE06": 3.8}, "most": {"r²SCAN": 26.9, "LAK": 28.0, "HSE06": 28.5}}, "the size of ⁷¹Ga's C_Q at the most changed metal within 4 Å at charge +2, in MHz": {"values": 10, "how_many_of_those_are_of_a_form_that": {"leaves a lasting rearrangement of the film": 2, "lies over another that a wider search found at its site": 1}, "mean": {"r²SCAN": 33.7, "LAK": 33.7, "HSE06": 35.0}, "standard_deviation": {"r²SCAN": 18.1, "LAK": 18.1, "HSE06": 18.8}, "least": {"r²SCAN": 9.7, "LAK": 9.8, "HSE06": 10.1}, "most": {"r²SCAN": 64.4, "LAK": 64.5, "HSE06": 66.7}}}